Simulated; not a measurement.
{"material": "amorphous Si₈₈Ca₁₂ oxynitride with 59% N", "family": "silicate glasses and oxynitrides", "design": {"base": "Si", "second": "Ca", "second_percent": 12, "third": null, "third_percent": 0, "fourth": null, "fourth_percent": 0, "nitrogen": 59}, "nominal_atomic_percent": {"Ca": 4.89, "N": 34.94, "O": 24.28, "Si": 35.89}, "method": "One cell of this glass, which learned potentials quenched from the melt and DFT then relaxed. One cell's values scatter about the glass's. Springs kept the hot anions from pairing. So fast a quench leaves more disorder than a real glass has, and the composition may really crystallise or unmix. VASP then calculated the cells in r²SCAN+rVV10 at one k-point, without spin. A cell counts as relaxed if no force is over 0.15 eV/Å. A learned potential proposes how the ions follow a strain or a field, and directions in which it slides are pinned. That can leave one cell's modulus a fifth too high. The moduli are Voigt's averages, an upper bound. Neighbours are counted within 1.32 times the cation's usual distance to its three nearest anions, and their means are over the cations. The mean bond length averages each kind of bond's median. The formation energy is from the elements' crystals and molecules, whose runs had their own cutoff and k-meshes, with no correction. The electrons' responses are plain r²SCAN's. The spectrum is of independent electrons on a finer mesh, with the empty bands raised by HSE06's shift. Tauc's line is fitted where α is 30,000 to 200,000 per cm, and no gap is given where it ends well below the cells' lowest transitions. The index is at 633 nm, from ε∞ in a finite field, with that spectrum's dispersion.", "check_against_measurements": {"summary": "Against measurements on dense films and bulk glasses of oxides and oxynitrides, this method's mean error, and its root-mean-square error in a change, were: density 1% low and 5% (45 cases); Young's modulus 18% low and 21% (29 cases); index 1% high and 3% (34 cases); dielectric constant κ 3% low and 37% (76 cases); Tauc gap 13% low and 23% (31 cases, and 1 with no value). Over amorphous materials of all sorts, they were 1% high and 2% for 50 bond lengths, and 1% high and 13% for 53 coordination numbers. No formation energy or thermal conductivity was compared.", "properties": {"density": {"bar": "met", "least_change_taken_as_resolved": "12%"}, "Young's modulus": {"bar": "missed, with an error in a change of 21% (23% among films), against a bar of 11% and 64% for predicting no change", "least_change_taken_as_resolved": "26%"}, "refractive index": {"bar": "missed, with an error in a change of 4.1% among films, against a bar of 3.5% and 19% for predicting no change", "least_change_taken_as_resolved": "7%"}, "dielectric constant κ": {"bar": "missed, with an error in a change of 37% (45% among films), against a bar of 15% and 90% for predicting no change", "least_change_taken_as_resolved": "45%"}, "Tauc gap": {"bar": "missed, with an error in a change of 23%, against a bar of 9% and 39% for predicting no change", "least_change_taken_as_resolved": "26%"}, "mean bond length": {"bar": "missed, with an error in a change of 2.7% among films, against a bar of 2% and 22% for predicting no change", "least_change_taken_as_resolved": "4%"}, "mean coordination number": {"bar": "missed, with an error in a change of 13% (15% among films), against a bar of 10% and 69% for predicting no change", "least_change_taken_as_resolved": "17%"}}}, "atoms_in_the_cell": {"Ca": 5, "N": 36, "O": 25, "Si": 37}, "density_g_per_cm3": 2.852, "youngs_modulus_gpa": 156.988, "mean_coordination": 4.19, "mean_bond_length_angstrom": 1.816, "formation_energy_ev_per_atom": -1.825, "static_dielectric_constant": 7.677, "refractive_index": 1.851, "tauc_gap_ev": 4.6, "bulk_modulus_gpa": 104.378, "shear_modulus_gpa": 62.829, "electronic_dielectric_constant": 3.342, "hse06_gap_between_levels_at_gamma_ev": 3.846, "failures": [], "structure_from_the_learned_potential": {"cubic_cell_side_angstrom": 10.83, "positions_angstrom": {"Ca": [[0.129, 6.917, 1.89], [8.477, 9.365, 6.687], [3.073, 3.876, 1.871], [6.622, 3.771, 0.928], [4.579, 0.543, 6.66]], "N": [[5.874, 0.283, 2.804], [3.993, 5.616, 7.642], [5.939, 1.193, 8.407], [5.911, 6.404, 9.877], [7.019, 5.449, 3.842], [7.736, 7.357, 7.69], [5.936, 1.781, 0.304], [6.39, 4.972, 7.449], [7.526, 10.246, 0.658], [4.552, 4.361, 5.256], [4.651, 7.247, 3.643], [1.99, 7.753, 3.201], [10.489, 3.129, 7.26], [1.578, 4.931, 6.083], [3.911, 6.013, 1.374], [6.227, 7.547, 1.462], [9.263, 1.204, 4.252], [3.36, 9.662, 8.012], [4.345, 10.536, 10.541], [1.118, 6.166, 10.68], [1.821, 3.033, 4.001], [2.028, 3.163, 10.786], [6.939, 0.101, 5.408], [3.615, 7.886, 10.298], [1.656, 0.359, 0.264], [1.851, 7.161, 8.151], [9.062, 5.343, 6.23], [2.014, 4.463, 8.79], [3.469, 1.821, 9.247], [8.964, 8.184, 1.935], [7.092, 8.512, 3.926], [5.229, 3.181, 2.851], [8.071, 8.241, 10.184], [10.504, 0.171, 6.482], [10.114, 4.291, 4.366], [1.215, 10.802, 3.987]], "O": [[4.693, 4.134, 9.794], [8.131, 1.816, 6.846], [7.914, 1.908, 1.916], [2.812, 5.356, 3.629], [5.746, 8.871, 8.901], [0.714, 9.231, 1.652], [3.773, 1.241, 4.367], [10.435, 3.793, 10.064], [9.682, 9.356, 4.503], [0.833, 1.353, 8.728], [1.91, 1.588, 6.215], [8.225, 10.629, 8.659], [10.13, 10.054, 10.291], [2.937, 7.981, 5.814], [3.172, 9.878, 2.19], [3.577, 1.474, 1.765], [9.98, 0.324, 1.762], [8.698, 4.871, 8.71], [5.405, 7.091, 6.038], [10.431, 2.673, 2.259], [8.499, 2.321, 9.243], [0.842, 4.811, 2.093], [9.344, 6.874, 4.076], [7.062, 2.912, 4.798], [4.828, 9.568, 4.968]], "Si": [[5.939, 3.95, 4.169], [10.546, 4.381, 6.059], [8.746, 5.434, 4.539], [5.05, 1.188, 9.828], [2.294, 5.521, 7.531], [0.466, 1.501, 7.135], [5.139, 5.508, 6.392], [9.355, 1.542, 2.584], [1.87, 1.578, 9.943], [6.78, 0.766, 1.343], [6.274, 7.116, 3.18], [3.255, 6.718, 2.818], [8.51, 9.904, 10.099], [7.992, 5.723, 7.501], [4.91, 6.944, 0.427], [6.902, 7.694, 9.096], [2.715, 4.363, 4.866], [5.293, 5.279, 8.761], [7.831, 1.518, 5.274], [1.795, 9.368, 2.909], [2.121, 1.39, 4.568], [2.674, 8.374, 7.335], [7.586, 1.324, 8.295], [7.633, 8.486, 1.0], [4.708, 1.567, 2.977], [3.225, 0.076, 0.958], [1.031, 4.518, 10.255], [0.369, 3.754, 3.168], [4.436, 8.001, 5.112], [9.536, 3.483, 8.741], [4.25, 9.266, 9.419], [0.175, 10.457, 0.751], [6.249, 10.057, 4.175], [10.43, 10.815, 4.82], [2.207, 7.057, 9.864], [8.791, 8.337, 3.554], [3.214, 3.483, 9.521]]}}, "structure_relaxed_by_dft": {"cubic_cell_side_angstrom": 10.767, "positions_angstrom": {"Ca": [[0.102, 6.959, 1.984], [8.463, 9.337, 6.665], [3.221, 3.793, 1.87], [6.679, 3.717, 0.721], [4.543, 0.487, 6.614]], "N": [[5.865, 0.261, 2.782], [4.03, 5.55, 7.519], [5.861, 1.246, 8.319], [5.924, 6.341, 9.787], [7.026, 5.416, 3.775], [7.713, 7.331, 7.597], [5.865, 1.744, 0.278], [6.42, 4.917, 7.373], [7.472, 10.177, 0.63], [4.553, 4.376, 5.124], [4.613, 7.15, 3.606], [1.972, 7.703, 3.235], [10.483, 3.147, 7.292], [1.62, 4.824, 6.086], [3.857, 5.937, 1.338], [6.15, 7.503, 1.41], [9.207, 1.198, 4.241], [3.286, 9.615, 7.926], [4.259, 10.451, 10.426], [0.891, 6.26, 10.75], [1.851, 2.995, 3.927], [1.964, 3.221, 0.023], [6.883, 0.106, 5.403], [3.534, 7.685, 10.124], [1.617, 0.403, 0.317], [1.727, 7.119, 8.017], [9.045, 5.281, 6.17], [2.208, 4.906, 9.033], [3.393, 1.93, 9.244], [8.869, 8.112, 1.923], [7.036, 8.45, 3.911], [5.272, 3.132, 2.781], [8.026, 8.197, 10.08], [10.464, 0.171, 6.466], [10.155, 4.304, 4.301], [1.236, 10.728, 3.982]], "O": [[4.737, 4.111, 9.776], [8.112, 1.845, 6.813], [7.879, 1.899, 1.86], [2.649, 5.292, 3.524], [5.671, 8.803, 8.819], [0.731, 9.16, 1.647], [3.792, 1.247, 4.364], [10.311, 3.75, 10.196], [9.627, 9.31, 4.48], [0.788, 1.359, 8.737], [1.915, 1.598, 6.191], [8.157, 10.621, 8.6], [10.073, 10.013, 10.207], [2.928, 7.895, 5.771], [3.185, 9.784, 2.167], [3.567, 1.448, 1.768], [9.873, 0.213, 1.794], [8.755, 4.934, 8.686], [5.439, 7.059, 5.963], [10.416, 2.546, 2.24], [8.39, 2.397, 9.22], [0.696, 4.653, 1.853], [9.332, 6.854, 4.069], [7.062, 2.918, 4.756], [4.775, 9.503, 4.907]], "Si": [[5.958, 3.936, 4.077], [10.543, 4.361, 6.037], [8.736, 5.403, 4.489], [4.96, 1.189, 9.733], [2.328, 5.543, 7.479], [0.476, 1.504, 7.134], [5.182, 5.472, 6.301], [9.281, 1.472, 2.567], [1.819, 1.643, 9.946], [6.729, 0.75, 1.307], [6.235, 7.063, 3.117], [3.213, 6.668, 2.771], [8.456, 9.854, 10.015], [8.0, 5.701, 7.45], [4.833, 6.879, 0.349], [6.852, 7.652, 8.997], [2.738, 4.338, 4.811], [5.298, 5.228, 8.672], [7.788, 1.516, 5.258], [1.806, 9.311, 2.906], [2.136, 1.371, 4.547], [2.553, 8.342, 7.265], [7.511, 1.377, 8.248], [7.563, 8.422, 0.955], [4.719, 1.536, 2.96], [3.201, 0.058, 0.942], [0.796, 4.565, 0.102], [0.402, 3.646, 3.119], [4.407, 7.932, 5.065], [9.528, 3.513, 8.78], [4.138, 9.13, 9.331], [0.167, 10.375, 0.749], [6.213, 9.991, 4.159], [10.385, 10.758, 4.808], [2.117, 6.667, 9.722], [8.72, 8.295, 3.541], [3.168, 3.606, 9.59]]}}, "run_times": ["melt and quench on the learned potential PET-MAD-S 1.6 (with VASP's single points, to correct its pressure), 6 runs (98 to 103 atoms): 3,725 to 4,752 s each on 4 vCPUs (Intel Xeon).", "r²SCAN+rVV10 relaxation in VASP, 6 runs (98 to 103 atoms): 321 to 1,601 s each on 16 vCPUs (AMD EPYC, Intel Xeon).", "r²SCAN response to a field in VASP, 4 runs (98 to 103 atoms): 726 to 1,509 s each on 16 vCPUs (AMD EPYC, Intel Xeon).", "r²SCAN+rVV10 force constants in VASP, 4 runs (98 to 103 atoms): 583 to 774 s each on 16 vCPUs (AMD EPYC, Intel Xeon).", "r²SCAN+rVV10 elastic constants in VASP, 6 runs (98 to 103 atoms): 575 to 914 s each on 16 vCPUs (AMD EPYC, Intel Xeon).", "HSE06 levels in VASP, 4 runs (98 to 103 atoms): 116 to 191 s each on 16 vCPUs (AMD EPYC).", "r²SCAN optical spectrum in VASP, 4 runs (98 to 103 atoms): 421 to 649 s each on 16 vCPUs (AMD EPYC, Intel Xeon)."]}